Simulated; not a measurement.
{"formula": "Sc2TeSe", "space_group": "R3m", "property": "phonon-limited electrical resistivity", "method": {"name": "An attempt at harmonic phonons and their coupling to the electrons by linear response in PBEsol, with spin–orbit coupling, and then at the Boltzmann equation, whose result our own script scales to the converged plasma energy", "program": "dft"}, "notes": ["Te and Se are ordered here on sites with like surroundings, over which a real sample may mix them at random. The resistivity is the ordered model's. Scattering by disorder is left out, and can far outweigh the phonons', so the disordered alloy's may be many times higher.", "The second relaxation has no spin–orbit coupling.", "It's in PBEsol since we don't run r²SCAN's linear response with spin–orbit coupling."], "caution": "Some of these results are doubtful; see the notes after them.", "structure": {"cell": {"a": 3.899, "c": 20.664}, "sites": [["Sc", "3a", 0, 0, 0], ["Sc", "3a", 0, 0, 0.1879], ["Te", "3a", 0, 0, 0.4258], ["Se", "3a", 0, 0, 0.5966]], "relaxed_in": "r²SCAN", "starting_structure": "a calculated one from the Alexandria database"}, "values": {"resistivity_300K_microohm_cm": null}, "ground_state": {"method": "r²SCAN", "program": "dft", "energy_above_hull_meV_per_atom": 43, "magnetic_order": "none"}, "notes_on_the_results": {"notes": ["No value is given. It is a semimetal or a poor metal, with a plasma energy of 1.0 eV in PBEsol, whose few carriers depend too much on the functional and the mesh.", "The run's numbers follow all the same. They may be far off.", "The DFT code relaxed the crystal again in PBEsol, where its volume is 4.0% smaller. Linear response gave its harmonic phonons and their coupling to the electrons, with spin–orbit coupling, on a mesh that stands for a supercell 11 Å wide. The electrons' smearing of 0.4 eV, with which the phonons were calculated, can hide a weak charge-density wave. For the sums over the Fermi surface, the phonons and their coupling were interpolated onto a much denser mesh.", "By the Boltzmann equation, phonons give a perfect crystal 68.7 μΩ cm at 300 K, as the inverse of its mean conductivity. It is 56.7 in the plane of a and b, and 118 along c.", "Carriers, in PBEsol: a plasma energy of 0.96 eV, 0.10 states per eV per atom at the Fermi level, and a root mean square speed of 0.28 × 10⁶ m/s. The plasma energy is a root mean square over directions. It is 1.06 in the plane of a and b, and 0.722 along c. The density of states is averaged over much less than 0.1 eV, and a mean over that range differs from it.", "Scattering: λ = 0.06, and λ_tr = 0.06 with each collision counted by how much it turns the current. Half of λ_tr comes from phonons under 23.9 meV. The lifetime, by Drude's formula, is 77.7 fs.", "In μΩ cm, the resistivity is 1207 λ_tr over the square of the plasma energy in eV, times 0.94 for how fully 300 K excites the phonons, and times 0.95 for the rest: the current favours the states that scatter least, and the bands change within kT of the Fermi level. With only the temperature and the phonons' excitation changed, as in Ziman's formula, it rises by 0.371% per K at 300 K, and falls to 9.49 μΩ cm at 77 K, where that formula errs high. Half of the resistivity at 77 K comes from phonons under 14.3 meV.", "The mean free path, weighted by the current, is 22.6 nm. A square wire 8 nm wide along the best of three directions at right angles would have 161 μΩ cm, if its walls scatter every electron diffusely. Wires in other directions may differ: in our two tests on cubic metals, they gave up to 7% more in NiAl, and about twice as much in ReO₃.", "By Drude's formula, the resistivity is scaled from the plasma energy on the Fermi surface's mesh to the converged one. The mean free path isn't scaled, and its change with the mesh isn't given. With an eighth of the points on the mesh for the Fermi surface, the resistivity comes out 2% lower, and the wire's differs by 1%. The full mesh's density of states is within 3% of the converged one. The phonons' own mesh wasn't refined. At q = (0, 0, 1.5) and q = (0.5, 0, 0.5) in the reciprocal axes of the cell that is given, where a distortion would double the primitive cell, the phonons are merely interpolated, so an instability there could be missed.", "The remaining notes are on the crystal's structure and ground state.", "The crystal lies 43 meV per atom above another structure of this formula, one built by analogy with a form of Sc₂CTe, in space group P6_3/mmc.", "The ground state's bands, in r²SCAN, touch or overlap only slightly, and that functional can close a real gap."], "on_the_method": {"known_error": "In our tests on 16 heavy metals it gave 0.6 to 1.3 times the measured resistivities, and typically 0.85 times. Those runs had passed the checks that this one failed."}}, "run_times": {"this_property": ["PBEsol single point (4 atoms, 108 k-points): 5 s on 4 vCPUs (AMD EPYC).", "PBEsol relaxation (4 atoms, 500 k-points, 6 steps): 12 s on 4 vCPUs (AMD EPYC).", "PBEsol relaxation (4 atoms, 2,916 k-points, 4 steps): 19 s on 16 vCPUs (AMD EPYC).", "PBEsol+SOC DFPT electron–phonon coupling with its ground state, Boltzmann resistivity and Eliashberg equations (4 atoms, 432 k-points, 16-point q-mesh, 8,192-point fine k- and q-mesh): 24 min on 60 vCPUs (Intel Xeon).", "Together these used 24 vCPU-hours."]}}